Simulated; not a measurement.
{"formula": "K3Ta2AsSe11", "space_group": "Cc", "property": "the band gap in the modified Becke–Johnson potential, a semilocal stand-in for a hybrid", "method": {"name": "the mBJ potential, starting from the crystal as relaxed in r²SCAN+rVV10", "program": "VASP 6.6.1", "run_in": "mBJ", "in_general": "Tran and Blaha's potential (2009) is made for gaps. It is self-consistent on the ground state's structure and magnetic order, without spin–orbit coupling. In our tests against measured gaps, it erred by 0.2 eV without bias for 29 common s–p semiconductors, where r²SCAN was 0.55 too low. mBJ averaged 0.7 too low for wide-gap insulators, 0.4 for empty d shells and 1.3 for copper(I). Open d shells can be far off. VASP gives the potential and its levels, and our own scripts find the band edges.", "caveats": ["The authors of mBJ fitted its two parameters to the measured band gaps of 23 solids, and this crystal may have been among them."]}, "structure": {"cell": {"a": 14.902, "b": 12.882, "c": 9.946, "beta": 100.61}, "sites": [["K", "4a", 0, 0.0674, 0], ["K", "4a", 0.1174, 0.417, 0.7547], ["K", "4a", 0.2431, 0.0751, 0.6626], ["Ta", "4a", 0.1988, 0.2286, 0.2728], ["Ta", "4a", 0.3832, 0.2921, 0.0878], ["As", "4a", 0.4604, 0.1495, 0.8173], ["Se", "4a", 0.0372, 0.1703, 0.6742], ["Se", "4a", 0.087, 0.3117, 0.0724], ["Se", "4a", 0.1174, 0.3497, 0.4268], ["Se", "4a", 0.1271, 0.076, 0.3299], ["Se", "4a", 0.2031, 0.2019, 0.0127], ["Se", "4a", 0.2986, 0.4656, 0.0264], ["Se", "4a", 0.3078, 0.4062, 0.2521], ["Se", "4a", 0.332, 0.248, 0.4838], ["Se", "4a", 0.3683, 0.1554, 0.2945], ["Se", "4a", 0.3915, 0.3159, 0.8284], ["Se", "4a", 0.395, 0.0922, 0.0123]], "relaxed_in": "r²SCAN+rVV10", "starting_structure": "a measured one from the Crystallography Open Database"}, "values": {"band_gap_in_mBJ_in_eV": 1.65, "excess_of_the_least_direct_gap_over_the_band_gap_in_mBJ_in_eV": 0.04}, "notes_on_the_results": {"notes": ["Band gap in mBJ, by VASP, on the structure that r²SCAN+rVV10 gave: 1.65 eV, indirect, from a point near k = (0.4, 0, 0.38) to a point near k = (0.81, 0, −0.58). At their nearest, the two edges' k-points lie 0.18 Å⁻¹ apart. The least direct gap is 1.69 eV, at a point near k = (0.68, 0.06, 0.39). Here k is in the reciprocal axes of the conventional cell.", "The potential's strength c, which follows from the cell's mean of |∇ρ|/ρ, is 1.27. Becke and Johnson's own potential has c = 1.", "Band gap in r²SCAN+rVV10 itself, by our DFT code in the ground state: 1.45 eV, indirect, from a point near k = (0, 0.65, 0) to a point near k = (0.85, 0, −0.58)."]}, "run_times": {"this_calculation": ["VASP, mBJ ground state and band-edge search (34 atoms, 12 k-points): 30 min on 16 vCPUs (Intel Xeon)."]}}